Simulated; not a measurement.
{"formula": "YInO3", "space_group": "P6_3cm", "property": "surface energy and band edges", "of": {"face": "(0 0 0 1)", "terminations": ["2 O, with 3 In at 0.34 Å beneath it as cut", "3 O, with 2 Y at 0.78 Å beneath it as cut"]}, "method": {"name": "r²SCAN on a slab", "program": "dft"}, "notes": ["The cut breaks 8.8 In–O (2.11 Å) and 5.8 Y–O (2.53 Å) bonds per nm², for the two new faces together.", "The slab's two sides differ, so its energy and stress are their means, and any pair of numbers is in the order of the terminations.", "The slab is bare and stoichiometric. A learned potential (PET-OMat) chose its cut.", "The remaining notes are on the crystal's structure and ground state.", "The gap in r²SCAN is typically 20 to 30% too narrow, by our tests."], "caution": "Some of these results are doubtful; see the notes after them.", "values": {"mean_surface_energy_J_per_m2": null, "ionisation_energy_eV": null, "electron_affinity_eV": null}, "structure": {"cell": {"a": 6.288, "c": 12.27}, "sites": [["Y", "2a", 0, 0, 0], ["Y", "4b", "1/3", "2/3", 0.0356], ["In", "6c", 0.3334, 0, 0.2702], ["O", "2a", 0, 0, 0.3022], ["O", "4b", "1/3", "2/3", 0.2422], ["O", "6c", 0.3059, 0, 0.0991], ["O", "6c", 0.3622, 0, 0.4397]], "relaxed_in": "r²SCAN", "starting_structure": "a measured one from the Crystallography Open Database", "slab": {"atoms": 60, "thickness_A": 24.5, "surface_cell": {"a": 6.29, "b": 6.29, "gamma": 120.0}}}, "ground_state": {"method": "r²SCAN", "program": "dft", "energy_above_hull_meV_per_atom": 4, "magnetic_order": "none"}, "notes_on_the_results": {"notes": ["As cut, the slab has an electric field inside, from a polar cut or from charge that passes between its sides, and it wasn't relaxed. Another termination of this face needn't have one. Such a field tilts a slab's levels, and makes its energy depend on its thickness. So its figures are unreliable, and none is given as a value.", "The remaining notes are on the crystal's structure and ground state.", "Learned potentials relaxed some other structures of this formula and put them higher, and DFT didn't calculate them, so one may still be lower."], "on_the_method": {"known_error": "None applies, since it gives no value."}}, "run_times": {"this_property": ["The learned potential PET-OMat, first guess at the structure, which DFT may not use (30 atoms): 10 s on 4 vCPUs (Intel Xeon).", "The learned potential PET-OMat, screening and relaxations of candidate slabs, 6 runs: from 14 s (at most 128 atoms) to 6.2 min (at most 200 atoms, 1 face) on 16 vCPUs, summing to 18 min.", "r²SCAN relaxation in a fixed cell (120 atoms, 4 k-points, cell with vacuum, 5 steps): 5 s on one H100 GPU.", "r²SCAN relaxation in a fixed cell, 4 runs (cell with vacuum): from 55 s (90 atoms, 6 k-points, 5 steps) to 3.0 min (180 atoms, 4 k-points, 6 steps) on 16 vCPUs (AMD EPYC), summing to 7.7 min.", "r²SCAN relaxation in a fixed cell (60 atoms, 6 k-points, cell with vacuum, 5 steps): 85 s on 4 vCPUs (Intel Xeon 6975P-C).", "r²SCAN single point (120 atoms, 4 k-points, cell with vacuum): 4 s on one H100 GPU.", "r²SCAN single point, 6 runs: from 17 s (30 atoms, 32 k-points) to 63 s (30 atoms, 48 k-points) on 4 vCPUs, summing to 4.1 min.", "r²SCAN single point, 10 runs: from 21 s (60 atoms, 16 k-points, cell with vacuum) to 3.9 min (240 atoms, 4 k-points, cell with vacuum) on 16 vCPUs (AMD EPYC), summing to 14 min.", "r²SCAN single point with band energies, 3 runs (cell with vacuum): from 2.9 min (90 atoms, 8 k-points, bands at 14 k-points) to 9.8 min (240 atoms, 4 k-points, bands at 14 k-points) on 16 vCPUs (AMD EPYC), summing to 17 min.", "r²SCAN single point with band energies (30 atoms, 32 k-points, bands at 1 k-point): 19 s on 4 vCPUs (AMD EPYC).", "HSE06 single point with band energies (30 atoms, 32 k-points, bands at 1 k-point): 52 s on 16 vCPUs (AMD EPYC).", "HSE06 single point (120 atoms, 2 k-points, cell with vacuum): 58 min on 32 vCPUs (Intel Xeon).", "HSE06 single point, 2 runs (cell with vacuum): 9.0 min (60 atoms, 2 k-points) and 11 min (150 atoms, 1 k-point) on 16 vCPUs (AMD EPYC).", "Together these used 52 vCPU-hours and 9 s of an H100.", "These runs were for 4 cuts of its faces together."]}}